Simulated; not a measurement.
{"formula": "Ba3PaPu2O9", "space_group": "C2/m", "property": "Bader charges", "method": {"name": "r²SCAN+U (U = 1 eV on Pu), with Bader's analysis of the density", "program": "our DFT code", "known_error": "In our tests on over 100 crystals, our DFT code's and VASP's mean charges of an element differed by 0.01 e in the median, and by about 0.3 e at most, in perchlorates, where our DFT code's match a calculation with all the electrons."}, "notes": ["Sites are numbered by element in the order of the structure's list, and are given only where an element's atoms differ by 0.05 e or more.", "A Bader charge is not an oxidation state: in a salt it's usually smaller, and in an alloy it also counts how the atoms share the space.", "Our own script averages the atoms' charges, and gives any maximum of the density on a bond between two like atoms of a non-metal or metalloid to those atoms.", "The values leave out spin–orbit coupling.", "The remaining notes are on the crystal's structure and ground state.", "Few compounds of Pa have been made, so a missing competing phase is likelier than usual.", "An order of f orbitals can distort a crystal far more here than it really does.", "r²SCAN+U can choose the wrong magnetic order, or give one to a crystal that really has none."], "caution": "The crystal's structure or ground state is in some doubt; see the notes after the results.", "values": {"mean_charges_e": {"Ba": 1.58, "Pa": 2.89, "Pu": 2.23, "O": -1.34}, "charges_of_unlike_sites_e": {"O1": -1.3, "O2": -1.38, "O3": -1.35, "O4": -1.33}, "mean_basin_volumes_Å3": {"Ba": 24.8, "Pa": 15.4, "Pu": 16.9, "O": 15.2}}, "structure": {"cell": {"a": 10.832, "b": 6.232, "c": 7.722, "beta": 90.86}, "sites": [["Ba", "2a", 0, 0, 0], ["Ba", "4i", 0.336, 0, 0.3085], ["Pa", "2c", 0, 0, 0.5], ["Pu", "4i", 0.3374, 0, 0.8272], ["O", "2b", 0, 0.5, 0], ["O", "4e", 0.25, 0.25, 0], ["O", "4i", 0.1914, 0, 0.6038], ["O", "8j", 0.0456, 0.2434, 0.3119]], "relaxed_in": "r²SCAN+U (U = 1 eV on Pu)", "starting_structure": "a calculated one from the Alexandria database"}, "ground_state": {"method": "r²SCAN+U", "program": "our DFT code", "energy_above_hull_meV_per_atom": 37, "magnetic_order": "antiferromagnetic"}, "notes_on_the_results": {"notes": ["The remaining notes are on the crystal's structure and ground state.", "The crystal's relaxation began in space group P-3m1 with 15 atoms in the primitive cell, and didn't keep that symmetry.", "The ground state's moments on plutonium are the spins alone, without the orbital moments that spin–orbit coupling brings. The real moments on plutonium, and their order, may be quite different, or they may vanish."]}, "run_times": {"this_property": ["Our DFT code, r²SCAN+U single point with Bader charges (30 atoms, 72 k-points, spin-polarised): 2.8 min on 16 vCPUs (Intel Xeon)."]}}